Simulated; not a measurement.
{"formula": "LaZrGe", "space_group": "I4/mmm", "property": "relaxed structure and formation energy", "method": {"name": "r²SCAN", "program": "dft", "known_error": "On alloys and other crystals with few anions or none in our tests, it missed measured formation enthalpies by 0.05 eV per atom and volumes by 1.5% on average. Its competing phases and elements may have used any of our builds. Put on one zero, their energies agreed within 0.13 meV per atom in nine of ten, but about one magnetic run in fifty ended in another state."}, "notes": ["The hull is built from a list of measured and predicted phases of these elements, in the same method. Most of those were relaxed by a learned potential and then loosely by DFT, which in a few left the potential's cell as it was.", "In our tests the cohesive energies of 22 transition metals missed by 0.4 eV per atom on average, and a compound carries its elements' errors in proportion.", "The states at the Fermi level are averaged over about 0.1 eV.", "r²SCAN can give a metal moments that are too large, or that the real one lacks, and can choose the wrong order."], "structure": {"cell": {"a": 4.303, "c": 16.856}, "sites": [["La", "4e", 0, 0, 0.1773], ["Zr", "4c", 0, 0.5, 0], ["Ge", "4e", 0, 0, 0.3821]], "relaxed_in": "r²SCAN", "before_relaxation": {"source": "a guess, made by putting other elements into a structure that a learned potential had relaxed, and scaling its cell", "space_group": "I4/mmm", "cell": {"a": 4.301, "c": 16.659}, "sites": [["La", "4e", 0, 0, 0.1775], ["Zr", "4c", 0, 0.5, 0], ["Ge", "4e", 0, 0, 0.3691]]}}, "values": {"formation_energy_eV_per_atom": -0.749, "energy_above_hull_meV_per_atom": 38, "cohesive_energy_eV_per_atom": 5.25, "band_gap_eV": 0.0, "states_at_fermi_level_per_eV_per_atom": 0.61, "unenhanced_sommerfeld_coefficient_mJ_per_K2_per_mol_of_atoms": 1.44, "density_g_per_cm3": 6.44, "volume_Å3_per_atom": 26.01, "magnetic_order": "ferromagnetic", "kind_of_order_is_decided_in_this_method": true, "net_moment_μB_per_formula_unit": 1.6, "dimensions_of_bonding": 3, "is_polar": false, "nearest_neighbours_Å": {"Zr–Ge": 2.93, "La–Ge": 3.2}, "neighbours": {"La": "5 Ge (4 at 3.20 and 1 at 3.45 Å), 4 Zr at 3.68 Å and 4 La at 3.91 Å", "Zr": "4 Ge at 2.93 Å, 4 Zr at 3.04 Å and 4 La at 3.68 Å", "Ge": "4 Zr at 2.93 Å and 5 La (4 at 3.20 and 1 at 3.45 Å)"}, "shortest_distances_of_other_pairs_Å": {"Ge–Ge": 3.97}, "lowest_mixture_of_other_formulas": [{"formula": "Zr2Ge", "space_group": "I4/mcm", "share_of_atoms": 0.5, "formation_energy_eV_per_atom": -0.806, "structure_is_by_analogy": true}, {"formula": "La7Ge3", "space_group": "P6_3mc", "share_of_atoms": 0.37, "formation_energy_eV_per_atom": -0.696, "structure_is_from": "Alexandria"}, {"formula": "La4Ge3", "space_group": "I-43d", "share_of_atoms": 0.13, "formation_energy_eV_per_atom": -0.974, "structure_is_by_analogy": true}], "energy_above_that_mixture_meV_per_atom": 38}, "notes_on_the_results": {"notes": ["DFT reaches this structure both by itself and after a learned potential has taken the relaxation's first steps. No distortion of lower symmetry was looked for, except any that an order of spins or orbitals brings, so the crystal may be unstable against one.", "The formation energy is relative to double hcp La, ω-Zr (lower in r²SCAN than its usual form) and diamond Ge.", "Another structure of this formula, one built by analogy with a form of LaTiGe, in space group P4/nmm, lies 6 meV per atom above the crystal."]}, "run_times": {"relaxation_and_ground_state": ["The learned potential PET-MAD, first guess at the structure, which DFT may not use (6 atoms): 21 s on 4 vCPUs (AMD EPYC).", "r²SCAN single point, 14 runs: from 10 s (6 atoms, 64 k-points, spin-polarised) to 40 s (12 atoms, 196 k-points, spin-polarised, light settings) on 4 vCPUs, summing to 5.9 min.", "r²SCAN single point, 6 runs (spin-polarised, light settings): from 15 s (12 atoms, 200 k-points) to 1.8 min (12 atoms, 288 k-points) on 16 vCPUs (AMD EPYC), summing to 4.9 min.", "r²SCAN relaxation, 8 runs (spin-polarised): from 12 s (6 atoms, 243 k-points, 5 steps) to 81 s (12 atoms, 144 k-points, 5 steps) on 16 vCPUs (AMD EPYC), summing to 7.0 min.", "r²SCAN relaxation, 2 runs (6 atoms, 100 k-points, spin-polarised, 5 steps): 21 to 23 s each on 4 vCPUs (Intel Xeon).", "r²SCAN single point (6 atoms, 400 k-points, spin-polarised, light settings): 2.5 min on 4 vCPUs (AMD EPYC).", "r²SCAN single point with band energies (6 atoms, 576 k-points, bands at 157 k-points, spin-polarised): 15 s on 16 vCPUs (AMD EPYC).", "Together these used 3.9 vCPU-hours."]}}